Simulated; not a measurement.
{"conductor": "Ru (hcp)", "boundary": "Σ7 (41-50)[0001] symmetric tilt boundary", "disorientation_deg": 21.8, "series": ["The resistance of grain boundaries in Ru (hcp): symmetric tilt about [0001]", "The resistance of grain boundaries in Ru (hcp): twins by 180° about the boundary's normal", "The resistance of the Σ7 (41-50)[0001] symmetric tilt boundary in hcp conductors"], "method": "Landauer transmission at zero bias between two semi-infinite perfect crystals, from plane-wave PAW DFT in our DFT code, in r²SCAN, PBEsol and LAK (the meta-GGA of Lebeda, Aschebrock and Kümmel), all on one structure. The junction's potential comes from a slab of 214 atoms, with about 15 Å or more of each crystal, k-points that span 38 Å or more, a Gaussian smearing of 0.1 eV and no search for lower electronic states. The program then solved that slab again with Fermi–Dirac occupations at 300 K, on k-points that it chose for an error of 1% in the resistance (78 inequivalent ones in r²SCAN, where the table of runs counts the first run's). Each crystal's potential comes from a bulk run of its own. The plane waves fade out smoothly around 450 eV in r²SCAN, 360 eV in PBEsol and 570 eV in LAK. The conductance per area, G, is averaged over the electrons' energies at 300 K, with the atoms at rest, and is summed over 333 inequivalent k-points in r²SCAN, which the program refined. With G₁ and G₂ the perfect crystals' ballistic conductances, the specific resistance is 1/G − (1/G₁ + 1/G₂)/2, a formula that takes the arriving electrons' directions to be randomised. 1 fΩ m² is 10⁻¹⁵ Ω m².", "structure_found_by": "The clean boundary is flat, ordered and at 0 K. 544 trials on interatomic potentials, ranked by the learned potential PET-MAD, proposed its forms. r²SCAN relaxed the best in a periodic bicrystal, whose boundaries are about 13 Å apart, and this is the lowest that ended soundly, or the simplest that ties with it. It was then set between two perfect crystals at r²SCAN's lattice, which were held at the offset of that bicrystal's grains, and r²SCAN relaxed the 25 Å between them again, in a slab with about 7 Å or more of each.", "tests": "On 15 ordered grain boundaries in 11 conductors, 25 Å of each crystal in the slab changed the resistance by at most 0.5%. Relaxing a region about 10 Å thicker around each of those boundaries changed its resistance by at most 2%. As a second code, SIESTA with TBtrans repeated 200 of our smaller ordered boundaries in PBEsol, on the same structures and by the same formula. Of those, 95 had a guest, and 183 were drawn at random. It gave no result on 2 more. Our DFT code's whole resistance differed from SIESTA's by a median 1.3%, and by at most 20%.", "lab_check": "This method missed its lab check. As a share of what measured polycrystals show for each boundary crossed, which is itself uncertain by up to twofold, the median resistance of clean coincidence boundaries was about 90% in Al, 20% in Cu and 20% in Ni. Against less certain measurements it was about 50% in Au and 80% in Mo. Aluminium's coherent twin resisted 9 times as much as in its one measurement, in each of two programs. Earlier studies by this method missed too, as real boundaries in bulk metals resisted more than the calculated ones.", "results": {"r²SCAN": {"specific_resistance_fOhm_m2": 0.777, "conductance_per_fOhm_m2": 0.6806, "perfect_crystal's_ballistic_conductance_per_fOhm_m2": 1.44, "percent_of_channels_reflected": 52.9, "program's_estimate_of_the_k_sum's_error_in_the_conductance_percent": 0.8}, "PBEsol": {"specific_resistance_fOhm_m2": 0.78, "conductance_per_fOhm_m2": 0.6772, "perfect_crystal's_ballistic_conductance_per_fOhm_m2": 1.44, "percent_of_channels_reflected": 52.8, "program's_estimate_of_the_k_sum's_error_in_the_conductance_percent": 0.9}, "LAK": {"specific_resistance_fOhm_m2": 0.783, "conductance_per_fOhm_m2": 0.6785, "perfect_crystal's_ballistic_conductance_per_fOhm_m2": 1.45, "percent_of_channels_reflected": 53.1, "program's_estimate_of_the_k_sum's_error_in_the_conductance_percent": 0.9}}, "range_across_methods_as_percent_of_their_mean": 0.8, "resistivity_that_one_such_boundary_across_a_line_every_10_nm_would_add_uOhm_cm": {"r²SCAN": 7.77, "PBEsol": 7.8, "LAK": 7.83}, "copper_calculated_likewise": {"boundary": "Σ5 (210)[001] symmetric tilt boundary", "specific_resistance_fOhm_m2": {"r²SCAN": 0.142, "PBEsol": 0.14, "LAK": 0.146}, "this_boundary's_over_that": {"r²SCAN": 5.5, "PBEsol": 5.6, "LAK": 5.4}}, "the_boundary": {"about": "In r²SCAN, for the clean boundary in the periodic bicrystal. A bond joins atoms within 3.24 Å. An atom is disturbed if its neighbours lie, as a root mean square, over a tenth of the shortest bond from their places in either grain.", "lattice_constants_A": [2.704, 2.704, 4.262], "energy_J_m2": 2.053, "excess_volume_A3_per_A2": 0.29, "repeat's_area_A2": 52.8, "the_boundary's_plane_is": "a glide plane", "disturbed_atoms_per_nm2": 30.3, "net_bonds_missing_per_nm2": 11.4, "shortest_distances_A": {"bicrystal": {"Ru–Ru": 2.41}, "bulk": {"Ru–Ru": 2.64}}}, "its_electrons": {"method": "r²SCAN", "percent_reflected_at_0.15_eV_below_the_Fermi_level_at_it_and_0.15_eV_above": [53, 53, 52], "least_and_most_Bader_charge_e": {"between_the_crystals": {"Ru": [-0.03, 0.02]}, "in_the_lower_crystal": {"Ru": 0.0}}}, "structure": {"repeat_in_the_plane_A": [[4.2623, 0.0, 0.0], [0.0, 12.3917, 0.0]], "lower_crystal": {"fills_the_heights_below_A": -0.111, "vectors_A": [[4.2623, 0.0, 0.0], [0.0, 12.3917, 0.0], [0.0, -2.6554, 0.511]], "atoms_A": [["Ru", 0.0, 3.688, 5.766], ["Ru", 2.131, 5.163, 6.277]]}, "atoms_between_A": [["Ru", 2.131, 12.246, 0.143], ["Ru", 0.0, 8.112, 0.144], ["Ru", 2.131, 9.591, 0.653], ["Ru", 0.0, 5.45, 0.659], ["Ru", 2.131, 6.928, 1.163], ["Ru", 0.0, 2.793, 1.17], ["Ru", 2.131, 4.27, 1.682], ["Ru", 0.0, 0.142, 1.677], ["Ru", 2.131, 1.615, 2.196], ["Ru", 0.0, 9.886, 2.185], ["Ru", 2.131, 11.362, 2.707], ["Ru", 0.0, 7.23, 2.687], ["Ru", 2.131, 8.706, 3.199], ["Ru", 0.0, 4.562, 3.21], ["Ru", 2.131, 6.047, 3.702], ["Ru", 0.0, 1.912, 3.733], ["Ru", 2.131, 3.379, 4.242], ["Ru", 0.0, 11.665, 4.244], ["Ru", 2.131, 0.743, 4.773], ["Ru", 0.0, 9.011, 4.725], ["Ru", 2.131, 10.487, 5.246], ["Ru", 0.0, 6.34, 5.226], ["Ru", 2.131, 7.828, 5.746], ["Ru", 0.0, 3.658, 5.78], ["Ru", 2.131, 5.144, 6.23], ["Ru", 0.0, 1.03, 6.318], ["Ru", 0.0, 10.777, 6.787], ["Ru", 2.131, 2.493, 6.86], ["Ru", 0.0, 8.106, 7.273], ["Ru", 2.131, 12.249, 7.341], ["Ru", 0.0, 5.447, 7.735], ["Ru", 2.131, 9.596, 7.798], ["Ru", 2.131, 6.904, 8.231], ["Ru", 0.0, 2.796, 8.43], ["Ru", 2.131, 4.334, 8.8], ["Ru", 0.0, 0.162, 8.917], ["Ru", 0.0, 9.907, 9.316], ["Ru", 2.131, 1.603, 9.478], ["Ru", 0.0, 7.174, 9.728], ["Ru", 2.131, 11.365, 9.937], ["Ru", 2.131, 8.657, 10.204], ["Ru", 0.0, 4.658, 10.304], ["Ru", 2.131, 6.154, 10.987], ["Ru", 0.0, 1.896, 11.06], ["Ru", 2.131, 3.566, 11.247], ["Ru", 0.0, 11.564, 11.495], ["Ru", 0.0, 8.717, 11.696], ["Ru", 2.131, 0.401, 12.223], ["Ru", 2.131, 10.192, 12.305], ["Ru", 0.0, 3.996, 12.802], ["Ru", 0.0, 6.597, 12.884], ["Ru", 2.131, 2.522, 13.412], ["Ru", 2.131, 5.368, 13.612], ["Ru", 0.0, 9.762, 13.861], ["Ru", 2.131, 8.092, 14.048], ["Ru", 0.0, 12.35, 14.121], ["Ru", 2.131, 10.854, 14.804], ["Ru", 0.0, 2.461, 14.904], ["Ru", 0.0, 5.17, 15.17], ["Ru", 2.131, 0.978, 15.38], ["Ru", 0.0, 7.799, 15.63], ["Ru", 2.131, 3.712, 15.792], ["Ru", 2.131, 6.357, 16.191], ["Ru", 0.0, 10.529, 16.307], ["Ru", 2.131, 8.992, 16.677], ["Ru", 0.0, 0.709, 16.877], ["Ru", 0.0, 3.4, 17.31], ["Ru", 2.131, 11.643, 17.373], ["Ru", 0.0, 6.053, 17.767], ["Ru", 2.131, 1.91, 17.834], ["Ru", 0.0, 8.689, 18.248], ["Ru", 2.131, 4.581, 18.321], ["Ru", 2.131, 7.226, 18.79], ["Ru", 0.0, 11.34, 18.877], ["Ru", 2.131, 9.854, 19.327], ["Ru", 0.0, 1.632, 19.362], ["Ru", 2.131, 0.144, 19.882], ["Ru", 0.0, 4.291, 19.861], ["Ru", 2.131, 2.815, 20.383], ["Ru", 0.0, 6.939, 20.335], ["Ru", 2.131, 5.469, 20.863], ["Ru", 0.0, 9.575, 20.866], ["Ru", 2.131, 8.108, 21.375], ["Ru", 0.0, 12.243, 21.405], ["Ru", 2.131, 10.758, 21.898], ["Ru", 0.0, 2.51, 21.908], ["Ru", 2.131, 1.034, 22.42], ["Ru", 0.0, 5.166, 22.4], ["Ru", 2.131, 3.69, 22.923], ["Ru", 0.0, 7.811, 22.912], ["Ru", 2.131, 6.338, 23.431], ["Ru", 0.0, 10.466, 23.425], ["Ru", 2.131, 8.989, 23.938], ["Ru", 0.0, 0.732, 23.945], ["Ru", 2.131, 11.646, 24.448], ["Ru", 0.0, 3.395, 24.455], ["Ru", 2.131, 1.916, 24.964], ["Ru", 0.0, 6.05, 24.965]], "upper_crystal": {"fills_the_heights_above_A": 25.219, "vectors_A": [[-4.2623, 0.0, 0.0], [0.0, -12.3917, 0.0], [0.0, 2.6554, 0.511]], "atoms_A": [["Ru", 4.262, 8.704, 18.32], ["Ru", 2.131, 7.229, 18.831]]}}, "run_times": ["r²SCAN relaxation between two leads, in our DFT code (154 atoms): 19 s on one H200.", "r²SCAN transmission in our DFT code (214 atoms): 490 s on one H200.", "PBEsol transmission in our DFT code (214 atoms): 415 s on one H200.", "LAK transmission in our DFT code (214 atoms): 844 s on one H200."]}